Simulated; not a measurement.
{"formula": "Ag2InBS4", "space_group": "I-4", "property": "Bader charges", "method": {"name": "r²SCAN, with Bader's analysis of the density", "program": "our DFT code", "known_error": "In our tests on over 100 crystals, our DFT code's and VASP's mean charges of an element differed by 0.01 e in the median, and by about 0.3 e at most, in perchlorates, where our DFT code's match a calculation with all the electrons."}, "notes": ["A Bader charge is not an oxidation state: in a salt it's usually smaller, and in an alloy it also counts how the atoms share the space.", "Our own script averages the atoms' charges, and gives any maximum of the density on a bond between two like atoms of a non-metal or metalloid to those atoms.", "The remaining notes are on the crystal's structure and ground state.", "r²SCAN puts Cu's and Ag's filled d levels too high, so such a compound's gap is typically 0.6 to 1.1 eV too narrow, and can close."], "values": {"mean_charges_e": {"Ag": 0.43, "In": 1.33, "B": 1.63, "S": -0.96}, "mean_basin_volumes_Å3": {"Ag": 21.4, "In": 18.4, "B": 3.9, "S": 24.2}}, "structure": {"cell": {"a": 5.657, "c": 10.108}, "sites": [["Ag", "2a", 0, 0, 0], ["Ag", "2c", 0, 0.5, 0.25], ["In", "2b", 0, 0, 0.5], ["B", "2d", 0, 0.5, 0.75], ["S", "8g", 0.1993, 0.2954, 0.6437]], "relaxed_in": "r²SCAN", "starting_structure": "a calculated one, made by putting other elements into a structure from the Materials Project or the Crystallography Open Database and relaxing it with the learned potential PET-OMat"}, "ground_state": {"method": "r²SCAN", "program": "our DFT code", "energy_above_hull_meV_per_atom": 23, "magnetic_order": "none"}, "run_times": {"this_property": ["Our DFT code, r²SCAN single point with Bader charges (8 atoms, 245 k-points): 17 s on 4 vCPUs (AMD EPYC)."]}}